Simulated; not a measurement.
{"formula": "Na3Li3Ti2F12", "space_group": "P-1", "property": "effective masses", "method": {"name": "r²SCAN+U without spin–orbit coupling or phonons, as the bare bands' conductivity masses, averaged over each edge's carriers at 300 K", "program": "The DFT code and BoltzTraP2 26.3.1"}, "notes": ["A carrier's mass is the harmonic mean over directions.", "The distance to the next band is the least at one k-point, among the states within 0.1 eV of the edge.", "A density-of-states mass is that of one band with both spins which would hold as many carriers.", "The moments are held in their order, which a real crystal may have lost at 300 K. Another order, even of nearly the same energy, can halve or double a heavy mass.", "Values are capped at 50 mₑ. A heavier mass is only rough, and the interpolation's noise can make it far too light.", "These masses can depend strongly on the U, and with the same U two codes differed by a quarter in one of our tests. Real carriers in such a crystal may hop as small polarons, which are left out.", "The remaining notes are on the crystal's structure and ground state.", "In our tests on five chlorides and bromides, the gap in r²SCAN with a U was up to 1.5 eV too narrow. We have tested no fluoride, whose gap may be several eV too narrow.", "r²SCAN+U can choose the wrong magnetic order, or give one to a crystal that really has none.", "A U can give moments to a compound with one d electron that really has none, as it does the metal SrVO₃, and VO₂, whose ions really pair.", "With a U, an order of the d orbitals can distort a crystal far more than it really does."], "caution": "Some of these results are doubtful; see the notes after them.", "values": {"electron_mass_mₑ": "over 50", "electron_masses_by_direction_mₑ": {"at 19° from the normal to the ab plane": "over 50", "at 12° from the normal to the ac plane": "over 50", "at 6° from a": "over 50"}, "electron_density_of_states_mass_mₑ": 15, "effective_density_of_conduction_states_at_300_K_per_cm3": 1.5e+21, "conduction_bottom_at": "Γ", "distance_to_the_next_conduction_band_of_its_spin_eV": 0.0, "distance_to_the_conduction_bottom_of_the_other_spin_eV": 0.65, "hole_mass_mₑ": "over 50", "hole_masses_by_direction_mₑ": {"at 5° from [1−11]": "over 50", "at 24° from the normal to the ab plane": "over 50", "at 16° from [110]": "over 50"}, "hole_density_of_states_mass_mₑ": 25, "effective_density_of_valence_states_at_300_K_per_cm3": 3.2e+21, "valence_top_at": "Γ", "distance_to_the_next_valence_band_of_its_spin_eV": 0.0, "distance_to_the_valence_top_of_the_other_spin_eV": "over 3"}, "structure": {"cell": {"a": 10.706, "b": 10.715, "c": 10.736, "alpha": 109.51, "beta": 109.24, "gamma": 109.44}, "sites": [["Na", "2i", 0.1228, 0.3724, 0.2454], ["Na", "2i", 0.1263, 0.7501, 0.3713], ["Na", "2i", 0.2477, 0.1233, 0.3736], ["Na", "2i", 0.2482, 0.6235, 0.8713], ["Na", "2i", 0.3746, 0.124, 0.7511], ["Na", "2i", 0.3758, 0.2526, 0.1257], ["Li", "2i", 0.1237, 0.8751, 0.7514], ["Li", "2i", 0.1258, 0.2505, 0.8747], ["Li", "2i", 0.2499, 0.3746, 0.6262], ["Li", "2i", 0.2506, 0.8742, 0.1252], ["Li", "2i", 0.3734, 0.6241, 0.2502], ["Li", "2i", 0.3762, 0.7527, 0.6264], ["Ti", "1a", 0, 0, 0], ["Ti", "1b", 0, 0, 0.5], ["Ti", "1c", 0, 0.5, 0], ["Ti", "1d", 0.5, 0, 0], ["Ti", "1e", 0.5, 0.5, 0], ["Ti", "1f", 0.5, 0, 0.5], ["Ti", "1g", 0, 0.5, 0.5], ["Ti", "1h", 0.5, 0.5, 0.5], ["F", "2i", 0.0223, 0.9005, 0.3205], ["F", "2i", 0.0265, 0.1194, 0.2031], ["F", "2i", 0.0818, 0.6788, 0.7029], ["F", "2i", 0.0867, 0.4088, 0.8856], ["F", "2i", 0.0929, 0.4145, 0.6168], ["F", "2i", 0.0975, 0.6769, 0.979], ["F", "2i", 0.1153, 0.9211, 0.5974], ["F", "2i", 0.1199, 0.2029, 0.0227], ["F", "2i", 0.1771, 0.5985, 0.4816], ["F", "2i", 0.1782, 0.5834, 0.2032], ["F", "2i", 0.1954, 0.0185, 0.1147], ["F", "2i", 0.2033, 0.1778, 0.5811], ["F", "2i", 0.2991, 0.9196, 0.3208], ["F", "2i", 0.3024, 0.3862, 0.4797], ["F", "2i", 0.3196, 0.0224, 0.9034], ["F", "2i", 0.3231, 0.2999, 0.9164], ["F", "2i", 0.3788, 0.9054, 0.5829], ["F", "2i", 0.3798, 0.4776, 0.3006], ["F", "2i", 0.4023, 0.8784, 0.0789], ["F", "2i", 0.4031, 0.5241, 0.8211], ["F", "2i", 0.4181, 0.8025, 0.8237], ["F", "2i", 0.4222, 0.6194, 0.0997], ["F", "2i", 0.476, 0.296, 0.3796], ["F", "2i", 0.4816, 0.1765, 0.5972]], "relaxed_in": "r²SCAN+U (U = 1.4 eV on Ti)", "starting_structure": "a calculated one from the Materials Project"}, "ground_state": {"method": "r²SCAN+U", "program": "dft", "energy_above_hull_meV_per_atom": 0, "magnetic_order": "ferromagnetic", "kind_of_order_is_decided_in_this_method": false}, "notes_on_the_results": {"notes": ["Electrons, whose edge lies at Γ: 70 mₑ at 19° from the normal to the ab plane, 81 at 12° from the normal to the ac plane and 120 at 6° from a, with a harmonic mean of 86. Their density-of-states mass, that of one band with both spins which would hold as many carriers as all their valleys do, is 15.2 mₑ. At the edge's own wavevector, the next band of its spin lies 0.02 eV higher. Among the states within 0.1 eV of the edge, that vertical distance falls to zero. The other spin's edge lies about 0.65 eV higher.", "Holes, whose edge lies at Γ: 410 mₑ at 5° from [1−11], 760 at 24° from the normal to the ab plane and 840 at 16° from [110], with a harmonic mean of 610. Their density-of-states mass, that of one band with both spins which would hold as many carriers as all their valleys do, is 25.2 mₑ. At the edge's own wavevector, the next band of its spin lies 0.01 eV lower. Among the states within 0.1 eV of the edge, that vertical distance falls to zero. The other spin's edge lies about 4.56 eV lower.", "The interpolation failed our checks on a uniform k-mesh of 64 points, so these masses are from one of 180, with any finer points near the band edges.", "A check of the slopes at some points suggests that the interpolation makes the electrons about 10% too heavy.", "The remaining notes are on the crystal's structure and ground state.", "The crystal's structure is within 0.1 Å of space group Ia-3d.", "The crystal's relaxation began in space group Ia-3d with 80 atoms in the primitive cell, and didn't keep that symmetry.", "The magnetic order is undecided, since the lowest states are too close to rank with confidence."], "on_the_method": {"known_error": "We have no test on magnets or on bands as narrow as its electrons' and holes', whose masses depend strongly on the functional and the U, and whose real carriers often hop as small polarons."}}, "run_times": {"this_property": ["r²SCAN+U single point with band energies, 8 runs (80 atoms, 4×4×4 k-mesh, spin-polarised): from 3.9 min (bands at 36 k-points) to 17 min (bands at 320 k-points) on 16 vCPUs, summing to 63 min.", "BoltzTraP2, band interpolation and Boltzmann transport, 2 runs (80 atoms, 24 bands): 6 s (43 irreducible k-points) and 6 s (297 irreducible k-points) on 4 vCPUs (AMD EPYC).", "Together these used 17 vCPU-hours."]}}